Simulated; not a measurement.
{"formula": "AgAl2O(BO3)2", "space_group": "C2", "property": "magnetic ordering temperature, exchange couplings and magnons", "method": {"name": "r²SCAN fit to collinear orders' energies, with a classical Monte Carlo", "program": "The DFT code and UppASD 6.0.2", "known_error": "Our tests had too few crystals with such spins to give its error."}, "notes": ["These values belong to the calculated collinear order, which may well not be the real one, and another order would have others.", "The couplings are from the energies of collinear orders, with the relaxed crystal held. 10 runs were made, in cells of up to 24 atoms. The k-meshes have 54 to 72 points.", "The model leaves out anisotropy, which can hold a collinear order against a small gain.", "The Curie–Weiss temperature is much rougher than an ordering temperature, and can have the wrong sign where couplings compete.", "A coupling's neighbours are the number of such pairs that an atom of its first site has, on average.", "With the same couplings, quantum spins S would have mean-field and Curie–Weiss temperatures (S + 1)/S times as large as these classical ones.", "The remaining notes are on the crystal's structure and ground state.", "r²SCAN can choose the wrong magnetic order, or give one to a crystal that really has none."], "caution": "The crystal's structure or ground state is in some doubt; see the notes after the results.", "structure": {"cell": {"a": 8.294, "b": 4.771, "c": 8.281, "beta": 110.64}, "sites": [["Ag", "2a", 0, 0, 0], ["Al", "4c", 0.0872, 0.4629, 0.7163], ["B", "4c", 0.2166, 0.4628, 0.1941], ["O", "2b", 0, 0.4533, 0.5], ["O", "4c", 0.0621, 0.3411, 0.1863], ["O", "4c", 0.1502, 0.7986, 0.806], ["O", "4c", 0.2261, 0.7488, 0.1949]], "relaxed_in": "r²SCAN", "starting_structure": "a calculated one from the Open Quantum Materials Database"}, "values": {"curie_temperature_K": null, "mean_field_temperature_K": null, "curie_weiss_temperature_K": 10, "model_keeps_the_order": false, "magnon_bandwidth_meV": null, "mean_spins_with_what_they_induce_μB": {"Ag": 1.0}, "chief_couplings": [{"pair": "Ag–Ag", "distance_Å": 4.78, "neighbours": 2, "J_meV": 0.99}, {"pair": "Ag–Ag", "distance_Å": 4.78, "neighbours": 4, "J_meV": 0.22}, {"pair": "Ag–Ag", "distance_Å": 8.28, "neighbours": 2, "J_meV": -0.09}]}, "ground_state": {"method": "r²SCAN", "program": "dft", "energy_above_hull_meV_per_atom": 108, "magnetic_order": "ferromagnetic", "kind_of_order_is_decided_in_this_method": false}, "notes_on_the_results": {"notes": ["They are fitted to E = −Σ J e·e over pairs of unit vectors, so a positive J favours parallel spins. There are 4 couplings, out to 8.3 Å, which take in those of longer bonds. Of the couplings, 1 is too small to tell from none, and taken as none. The fit has no separate term for 2 bonds within that reach, the shortest at 8.27 Å, so their couplings are either missing or taken in by others. The fit misses the energies by 0.03 meV per spin, where those energies span 2.6 meV per spin. So large a misfit could hide weak couplings that matter, so the results are rough. Divalent silver is like divalent copper, for which KCuF₃ came out over four times too warm, and it has hardly been tested here. One of the orders lies 0.19 meV per spin below the calculated order.", "All of one atom's couplings add up to: Ag +2.67 meV.", "Cooled in UppASD, the model ends in another collinear order, 0.18 meV per spin below this order. That gain is 12.0% of the cooled state's energy. In that state the Ag–Ag pairs at 8.28 Å that are parallel in this order have a mean cosine of −1.00.", "In a classical Monte Carlo (UppASD) the cooled state orders at 7.1 K, against 12 K in mean field. Since that state isn't the collinear order that was calculated, neither of its temperatures is given as a value.", "The remaining notes are on the crystal's structure and ground state.", "The crystal's relaxation began in space group R32 with 12 atoms in the primitive cell, and didn't keep that symmetry.", "The magnetic order is undecided, since the lowest states are too close to rank with confidence.", "Without a U, the gap in r²SCAN of a compound with moments on an open d shell can be several times too narrow."]}, "run_times": {"this_property": ["r²SCAN single point, 10 runs (24 atoms, spin-polarised): from 11 s (54 k-points) to 22 s (72 k-points) on 16 vCPUs (AMD EPYC), summing to 2.4 min.", "UppASD, classical Heisenberg Monte Carlo temperature scan with the model's ground state (1 spin and 4 couplings per cell, supercells of some thousands of spins): 26 s on 16 vCPUs (AMD EPYC).", "Together these used 45 vCPU-minutes."]}}